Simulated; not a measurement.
{"property": "core-level binding energies and their shifts (XPS)", "surface": "bare Pt(111)", "species": "What this step leaves on the surface.", "step": "Dissociative adsorption, on bare Pt(111): RuCp₂ dissociates at its bond to Cp", "equation": "RuCp₂ → Ru(C₅H₅)* + C₅H₅*", "notation": "A star marks what is bound to the surface. Cp is cyclopentadienyl.", "molecules": ["RuCp₂, bis(cyclopentadienyl)ruthenium"], "structure_from": "r²SCAN+rVV10 in our DFT code relaxed it, after a search with a learned potential. In that functional the step's energy is -2.80 eV, where a negative one is downhill. That doesn't show that the step occurs, and the product may have lower forms.", "series": ["Core levels after a step on several surfaces: RuCp₂ dissociates at its bond to Cp, changing the surface", "Core levels after a step on bare Pt(111): M(C₅H₅)₂ dissociates at its bond to Cp, changing the central atom M", "Core levels after a step on bare Pt(111): RuL₂ dissociates at its bond to L, changing the ligand L"], "slab": "The slab was cut from the bulk crystal, with 4 atomic layers. The lowest 2 are held at the bulk's places. Here its cell has 64 Pt, Ru, 10 C and 10 H in all, on 1.07 nm², which makes 0.94 of the added species per nm².", "definition": "A binding energy is the energy that takes one electron out of that atom's core shell, with the other electrons relaxed and the nuclei held, as in the main line of an X-ray photoelectron spectrum (XPS). It counts from the Fermi level. For a shift from a gas, the clean face's work function is added. A shift is this line less the other, so that a positive one is a higher binding energy. Its initial-state part is the change in the depth of the shell's Kohn–Sham level without a hole, and its final-state part is the rest, which is negative where the hole is better screened. Satellites, multiplets and vibrations are left out.", "method": "Plane-wave PAW DFT in VASP 6.6.1, in r²SCAN, RPBE and PBEsol, all on that one structure, with a cutoff of 450 eV, real-space projectors, Gaussian smearing of 0.15 eV, a Γ-centred 3×3 mesh, and the Coulomb kernel cut off across the vacuum. The PAW files are Pt, Ru, C and H. Each energy is the difference of two self-consistent total energies, with and without the hole (ΔSCF). The hole is spherical and has no spin, and the rest of the core is frozen. The runs have no spin. The electron goes to the Fermi level. Our own classical correction, for a charge and its mirror image with the calculated dipole, takes out the repulsion of the hole's periodic images. Charges are Bader's, from critic2, and count the hole's own. They're only a rough guide to a shift, since a hole makes its atom's basin swell, and the border between two atoms of one element moves easily. So a species' gain of Bader electrons overstates what the hole draws from the slab, most of all where its atom is bonded to the surface. A bond here is a distance within about 0.4 Å of the sum of two covalent radii.", "scale": "The calculation gives only differences, so each functional is made to match one measured line of each element, which no shift depends on: Ru 3d5/2 at 280 eV from the Fermi level in ruthenium (as given by the X-Ray Data Booklet); C 1s at 290.84 eV in CH4 gas (as given by Wang and Chong, 2025); Pt 4f7/2 at 71.07 eV from the Fermi level in platinum (as given by NIST Technical Note 1289).", "known_errors": "Our lab check was on faces of metals, clean and with atoms or small molecules. r²SCAN missed 19 measured shifts of the substrate's own top atoms by 0.07 eV on average, or 20% of their mean size (RPBE by 0.06 eV and PBEsol by 0.06 eV), and by 0.1 at most, and had the right sign in 15 of the 15 of 0.2 eV or more. It missed 34 binding energies by 0.20 eV on average, or 0.05% (RPBE by 0.26 eV and PBEsol by 0.27 eV), and by 0.7 at most. In a change of those from one species or surface to another it missed by 0.29 eV, or 23% of the changes' mean size. That met our own marks. It had no case like this one, with such a species on this sort of substrate, so these values' errors may be larger. A transition metal's own line in a compound is less sure: r²SCAN missed 6 measured shifts of Ti, Cr, Fe and Co between gases by 0.45 eV on average, or 18% (HSE06 by 0.30 eV). The scale of Ru is set in a metallic crystal, and carries over to other materials less well. On such scales r²SCAN's binding energies of gases were off from measurements by -0.1 to +0.1 eV for Sn, -1.2 to -0.3 eV for Ti, -1.1 to -0.3 eV for Cr, +0.3 to +0.4 eV for Fe and +0.2 to +0.9 eV for Co (at most 0.3%), and no other element was tested. A distance between such a line and another element's has that error too, and shifts between like compounds should be surer. On the molecules by which we chose the PAW files, r²SCAN's shifts differed on average from those of all-electron PySCF, whose whole core relaxes, by 0.34 eV for Ru (5%; 3 molecules; 0.07 eV in the final-state part alone), 0.05 eV for C (1%; 10 molecules; 0.03 eV in the final-state part alone) and 0.03 eV for Pt (2%; 3 molecules; 0.05 eV in the final-state part alone). In tests on Al, Cu or Ru, a line moved by 0.02 eV on average and 0.07 at most with the holes twice as far apart, at the same coverage (6 holes, in PBEsol); by 0.01 eV on average and 0.02 at most with a finer k-mesh (6 holes, in PBEsol); by 0.04 eV on average and 0.14 at most with a cutoff of 600 eV and exact projectors (6 holes, in r²SCAN). At the top of a tall species the holes' distance moved one by 0.11 eV. No thicker slab of a metal was tested. No shift of a surface species from a free molecule was checked against measurements, and such a one also has the error of the face's vacuum level. The lines are for this coverage, and include the field of the species in the other cells. In three PBEsol tests outside metals, a quarter of the coverage moved a line by 0.14 to 0.37 eV, or 14 to 27% of the species' change to the vacuum level. A line also depends on its structure: bonds 0.02 Å shorter moved one molecule's Hf 4f by 0.22 eV.", "doubts_on_the_structure": ["The program warned of the electronic state or energy of the lowest product (unconfirmed nonmagnetic state)."], "substrate": {"about": "Its own lines are of a hole in a supercell of 64 atoms of the bulk crystal, at the slab's calculated lattice. The scales' crystals have lattices of their own, so even a pure metal's line can differ a little from the one that sets its scale.", "binding_energy_eV": {"Pt 4f7/2": {"r²SCAN": 71.06, "RPBE": 71.06, "PBEsol": 71.06}}, "clean_face's_work_function_eV": {"r²SCAN": 5.79, "RPBE": 5.53, "PBEsol": 5.84}, "work_function_with_the_species_in_r²SCAN_eV": 4.02}, "lines": [{"line": "Ru 3d5/2", "atom": "Ru1", "which_is": "Ru in C5H5Ru, bonded to 5 C, and to 4 Pt of the surface", "atoms_like_it_with_itself": 1, "bond_lengths_ang": {"C": [2.16, 2.17, 2.17, 2.19, 2.22], "surface Pt": [2.46, 2.48, 2.85, 2.92]}, "height_over_the_clean_face's_outermost_heavy_atom_ang": 1.9, "binding_energy_eV": {"r²SCAN": 279.68, "RPBE": 279.67, "PBEsol": 279.65}, "shifts": [{"from": "free RuCp2's Ru bonded to 10 C", "eV": {"r²SCAN": -0.3, "RPBE": -0.46, "PBEsol": -0.23}, "initial-state_part_in_r²SCAN_eV": 2.77, "final-state_part_in_r²SCAN_eV": -3.07}], "in_r²SCAN": {"bader_charge_without_and_with_the_hole_e": [0.56, 0.23], "species'_gain_of_bader_electrons_with_the_hole": 1.14, "correction_for_the_hole's_images_already_included_eV": 0.0}}, {"line": "C 1s", "atom": "C2", "which_is": "C in C5H5, bonded to H and 2 C, and to Pt of the surface", "atoms_like_it_with_itself": 5, "bond_lengths_ang": {"H": [1.08], "C": [1.43, 1.48], "surface Pt": [2.18]}, "height_over_the_clean_face's_outermost_heavy_atom_ang": 2.2, "binding_energy_eV": {"r²SCAN": 284.35, "RPBE": 284.36, "PBEsol": 284.44}, "shifts": [{"from": "free RuCp2's C bonded to H, 2 C and Ru", "eV": {"r²SCAN": 0.05, "RPBE": -0.13, "PBEsol": 0.06}, "initial-state_part_in_r²SCAN_eV": 2.62, "final-state_part_in_r²SCAN_eV": -2.57}], "in_r²SCAN": {"bader_charge_without_and_with_the_hole_e": [-0.07, -1.14], "species'_gain_of_bader_electrons_with_the_hole": 0.9, "range_of_the_like_atoms'_initial-state_shifts_from_this_one_eV": [-0.28, 0.01], "correction_for_the_hole's_images_already_included_eV": 0.0}}, {"line": "C 1s", "atom": "C3", "which_is": "C in C5H5Ru, bonded to H, 2 C and Ru", "atoms_like_it_with_itself": 5, "bond_lengths_ang": {"H": [1.08], "C": [1.43, 1.44], "Ru": [2.17]}, "height_over_the_clean_face's_outermost_heavy_atom_ang": 3.8, "binding_energy_eV": {"r²SCAN": 284.41, "RPBE": 284.41, "PBEsol": 284.49}, "shifts": [{"from": "free RuCp2's C bonded to H, 2 C and Ru", "eV": {"r²SCAN": 0.11, "RPBE": -0.07, "PBEsol": 0.1}, "initial-state_part_in_r²SCAN_eV": 2.31, "final-state_part_in_r²SCAN_eV": -2.2}], "in_r²SCAN": {"bader_charge_without_and_with_the_hole_e": [-0.11, -1.22], "species'_gain_of_bader_electrons_with_the_hole": 0.87, "range_of_the_like_atoms'_initial-state_shifts_from_this_one_eV": [-0.03, 0.09], "correction_for_the_hole's_images_already_included_eV": -0.03}}, {"line": "Pt 4f7/2", "atom": "Pt4", "which_is": "surface Pt bonded to 9 Pt, and to 2 C of the species", "atoms_like_it_with_itself": 2, "bond_lengths_ang": {"Pt": "2.75 to 2.94", "species C": [2.18, 2.19]}, "height_over_the_clean_face's_outermost_heavy_atom_ang": 0.2, "binding_energy_eV": {"r²SCAN": 71.67, "RPBE": 71.6, "PBEsol": 71.57}, "shifts": [{"from": "the substrate's own line", "eV": {"r²SCAN": 0.6, "RPBE": 0.53, "PBEsol": 0.51}, "initial-state_part_in_r²SCAN_eV": 0.28, "final-state_part_in_r²SCAN_eV": 0.32}], "in_r²SCAN": {"bader_charge_without_and_with_the_hole_e": [0.05, 0.09], "correction_for_the_hole's_images_already_included_eV": 0.0}}, {"line": "Pt 4f7/2", "atom": "Pt5", "which_is": "surface Pt bonded to 9 Pt, and to C of the species", "atoms_like_it_with_itself": 1, "bond_lengths_ang": {"Pt": "2.74 to 2.86", "species C": [2.09]}, "height_over_the_clean_face's_outermost_heavy_atom_ang": 0.1, "binding_energy_eV": {"r²SCAN": 71.49, "RPBE": 71.42, "PBEsol": 71.4}, "shifts": [{"from": "the substrate's own line", "eV": {"r²SCAN": 0.43, "RPBE": 0.36, "PBEsol": 0.34}, "initial-state_part_in_r²SCAN_eV": 0.04, "final-state_part_in_r²SCAN_eV": 0.39}], "in_r²SCAN": {"bader_charge_without_and_with_the_hole_e": [0.05, 0.09], "correction_for_the_hole's_images_already_included_eV": 0.0}}, {"line": "Pt 4f7/2", "atom": "Pt6", "which_is": "surface Pt bonded to 9 Pt, and to Ru of the species", "atoms_like_it_with_itself": 2, "bond_lengths_ang": {"Pt": "2.73 to 2.90", "species Ru": [2.92]}, "height_over_the_clean_face's_outermost_heavy_atom_ang": 0.1, "binding_energy_eV": {"r²SCAN": 70.73, "RPBE": 70.71, "PBEsol": 70.72}, "shifts": [{"from": "the substrate's own line", "eV": {"r²SCAN": -0.33, "RPBE": -0.35, "PBEsol": -0.35}, "initial-state_part_in_r²SCAN_eV": -0.49, "final-state_part_in_r²SCAN_eV": 0.16}], "in_r²SCAN": {"bader_charge_without_and_with_the_hole_e": [-0.12, -0.05], "range_of_the_like_atoms'_initial-state_shifts_from_this_one_eV": [0.0, 0.09], "correction_for_the_hole's_images_already_included_eV": 0.0}}, {"line": "Pt 4f7/2", "atom": "Pt7", "which_is": "surface Pt bonded to 9 Pt, and to Ru of the species", "atoms_like_it_with_itself": 2, "bond_lengths_ang": {"Pt": "2.65 to 3.13", "species Ru": [2.48]}, "height_over_the_clean_face's_outermost_heavy_atom_ang": 0.0, "binding_energy_eV": {"r²SCAN": 71.35, "RPBE": 71.3, "PBEsol": 71.29}, "shifts": [{"from": "the substrate's own line", "eV": {"r²SCAN": 0.29, "RPBE": 0.24, "PBEsol": 0.23}, "initial-state_part_in_r²SCAN_eV": 0.15, "final-state_part_in_r²SCAN_eV": 0.14}], "in_r²SCAN": {"bader_charge_without_and_with_the_hole_e": [-0.1, -0.07], "correction_for_the_hole's_images_already_included_eV": 0.0}}], "agreement_of_the_functionals": {"shifts_whose_sign_they_agree_on": 5, "shifts_whose_sign_they_disagree_on": 0, "other_shifts_within_0.1_eV_of_zero_in_one_or_more": 2, "their_mean_span": "0.12 eV, or 41% of the shifts' mean size"}, "clean_face's_top_atoms'_binding_energies_in_r²SCAN_eV": ["Pt bonded to 9 Pt, 0.0 Å deep: 70.72", "Pt bonded to 12 Pt, 2.3 Å deep: 71.01"], "structure": {"about": "In Å, with z along the outward normal. The atoms with lines are numbered, and the rest of the species and the slab's nearest atoms follow.", "cell_ang": [[11.102, 0.0, 0.0], [-5.551, 9.615, 0.0], [0.0, 0.0, 21.0]], "atoms": ["Ru1 0.00 0.00 0.00", "C2 -2.71 3.28 0.29", "C3 -0.69 0.63 1.96", "Pt4 -4.19 4.95 -1.71", "Pt5 -5.60 2.45 -1.82", "Pt6 0.05 2.32 -1.76", "Pt7 1.57 0.02 -1.92", "C -3.66 2.22 0.25", "C -3.45 4.56 0.30", "C -4.85 4.26 0.26", "C -5.03 2.79 0.17", "H -3.48 1.21 0.59", "H -1.70 3.20 0.66", "H -3.01 5.47 0.69", "H -5.63 4.92 0.62", "H -5.81 2.33 0.78", "C 1.48 -0.13 1.65", "C 0.60 -1.26 1.66", "C -0.74 -0.80 1.86", "C 0.68 1.03 1.80", "H 2.54 -0.16 1.46", "H 0.90 -2.29 1.52", "H -1.62 -1.41 1.92", "H -1.53 1.29 2.12", "H 1.04 2.05 1.78", "Pt -2.75 2.45 -1.73", "Pt -1.56 0.00 -1.90", "Pt 4.22 0.03 -1.87", "Pt 2.83 -2.35 -1.89", "Pt 2.76 0.87 -4.19", "Pt 2.77 2.45 -1.89", "Pt 1.37 -1.55 -4.16", "Pt -0.03 -2.24 -1.77", "Pt -0.03 0.85 -4.14", "Pt -5.58 0.91 -4.16", "Pt -5.55 5.69 -4.08", "Pt -7.02 4.88 -1.90", "Pt -6.95 3.28 -4.16", "Pt 1.38 4.82 -1.87", "Pt -4.23 -0.02 -1.92", "Pt -4.18 3.29 -4.13", "Pt -2.82 5.65 -4.12", "Pt 1.34 3.25 -4.15", "Pt -1.31 4.87 -1.91", "Pt -1.42 3.24 -4.09"]}, "run_times": ["the ground state of a slab in VASP, in PBEsol and then RPBE and then r²SCAN (85 atoms): 1,409 s on 16 vCPUs (AMD EPYC).", "a core hole of a slab in VASP, in PBEsol and then RPBE and then r²SCAN, 7 runs (85 atoms): 1,561 to 2,848 s each on 16 vCPUs (AMD EPYC, Intel Xeon)."]}